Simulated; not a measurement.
{"formula": "NbCo2Zn", "space_group": "P4/mmm", "property": "Bader charges", "method": {"name": "r²SCAN, with Bader's analysis of the density", "program": "our DFT code", "known_error": "In our tests on over 100 crystals, our DFT code's and VASP's mean charges of an element differed by 0.01 e in the median, and by about 0.3 e at most, in perchlorates, where our DFT code's match a calculation with all the electrons."}, "notes": ["A Bader charge is not an oxidation state: in a salt it's usually smaller, and in an alloy it also counts how the atoms share the space.", "Our own script averages the atoms' charges, and gives any maximum of the density on a bond between two like atoms of a non-metal or metalloid to those atoms.", "Electrons between the atoms, as in an electride, count as an atom's unless the density has a maximum there.", "The remaining notes are on the crystal's structure and ground state.", "r²SCAN puts the magnetic metals Cr, Fe and Co too low in energy beside many of their compounds, so one that has been made can seem unstable, most of all where that element is among its competing phases.", "r²SCAN can give a metal moments that are too large, or that the real one lacks, and can choose the wrong order."], "caution": "The crystal's structure or ground state is in some doubt; see the notes after the results.", "structure": {"cell": {"a": 3.023, "c": 5.772}, "sites": [["Nb", "1a", 0, 0, 0], ["Co", "2h", 0.5, 0.5, 0.2578], ["Zn", "1b", 0, 0, 0.5]], "relaxed_in": "r²SCAN", "starting_structure": "a calculated one from the Open Quantum Materials Database"}, "values": {"mean_charges_e": {"Nb": 1.0, "Co": -0.52, "Zn": 0.05}, "mean_basin_volumes_Å3": {"Nb": 13.4, "Co": 13.4, "Zn": 12.4}}, "ground_state": {"method": "r²SCAN", "program": "our DFT code", "energy_above_hull_meV_per_atom": 113, "magnetic_order": "antiferromagnetic"}, "notes_on_the_results": {"notes": ["The remaining notes are on the crystal's structure and ground state.", "The crystal lies 113 meV per atom above another structure of this formula, one from the Materials Project in space group Fm-3m.", "In its magnetic order, a distortion strains the crystal by up to 2.1%, which is averaged out in the structure that is given."]}, "run_times": {"this_property": ["Our DFT code, r²SCAN single point with Bader charges (8 atoms, 792 k-points, spin-polarised): 38 s on 16 vCPUs (AMD EPYC)."]}}